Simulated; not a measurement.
{"material": "amorphous Sb₁₆Se₈₄", "family": "selector and phase-change alloys", "design": {"base": "Se", "second": "Sb", "second_percent": 16, "third": null, "third_percent": 0, "fourth": null, "fourth_percent": 0}, "nominal_atomic_percent": {"Sb": 16.0, "Se": 84.0}, "method": "One cell of this glass. A learned potential (a NEP) made a melt of about 100 atoms at 1400 K. The DFT code then cooled it on r²SCAN+rVV10's own forces, from 1200 to 300 K at 14 K/ps under 0.3 GPa, at Γ, with large-core PAW datasets, a cutoff of 300 eV, a smearing of 0.15 eV, steps of 10 fs and a loose convergence of the electrons. It then relaxed the atoms and the volume at 0 K, with its usual datasets. One cell's values scatter about the glass's. The load was chosen to bring six trial glasses near their measured densities when a learned potential cooled them. So fast a quench leaves more disorder than a real glass has, and the composition may really crystallise or unmix. The DFT code calculated the cells in r²SCAN+rVV10 at Γ, without spin. A cell counts as relaxed if no force is over 0.15 eV/Å. A learned potential proposes how the ions follow a strain or a field, and directions in which it slides are pinned. That can leave one cell's modulus a fifth too high. The moduli are Voigt's averages, an upper bound. Neighbours are counted within 0.4 Å of the sum of their covalent radii but not across four-membered rings, and their means are over the atoms. The mean bond length averages each kind of bond's median. The formation energy is from the elements' crystals, in the same build and at the same cutoff but on their own k-meshes, with no correction. The electrons' responses are plain r²SCAN's. ε∞ and the Born charges are by perturbation theory, on a shifted 2×2×2 mesh. The spectrum is the DFT code's, of independent electrons on a 2×2×2 mesh, with the empty bands raised by HSE06's shift. Tauc's line is fitted where α is 100,000 to 400,000 per cm. The index is at 1550 nm, from that spectrum alone. The index leaves out the defects' absorption, below the Tauc gap or under 0.25 eV in r²SCAN. From that cut up to the foot of the range of Tauc's fit, or to 0.2 eV above the cut if that is higher, ε₂ is capped by a curve of Tauc's form, (1 − cut/E)², which is scaled to meet the spectrum there, so that ε₂ falls to zero with no step. That shape is a choice. The cut, and the share of ε₂ that the cap keeps, are the whole glass's. A nearly gapless cell's index can be a fifth from the others'.", "check_against_measurements": "None of these values has been checked against measurements.", "atoms_in_the_cell": {"Sb": 16, "Se": 84}, "density_g_per_cm3": 4.47, "youngs_modulus_gpa": null, "mean_coordination": 2.16, "mean_bond_length_angstrom": 2.47, "formation_energy_ev_per_atom": -0.02, "static_dielectric_constant": 9.77, "refractive_index": 2.695, "tauc_gap_ev": 1.562, "bulk_modulus_gpa": null, "shear_modulus_gpa": null, "electronic_dielectric_constant": 7.445, "hse06_gap_between_levels_at_gamma_ev": 1.796, "failures": [], "structure_relaxed_by_dft": {"cubic_cell_side_angstrom": 14.717, "positions_angstrom": {"Sb": [[3.174, 6.829, 1.736], [0.675, 3.228, 3.281], [11.107, 3.209, 4.421], [4.231, 1.917, 7.261], [11.133, 10.637, 10.734], [5.765, 13.556, 13.509], [14.376, 12.853, 6.202], [10.058, 10.741, 14.478], [3.504, 11.307, 2.555], [2.246, 9.974, 6.786], [10.044, 7.259, 12.553], [4.981, 1.528, 11.173], [3.36, 0.866, 3.067], [0.638, 10.481, 10.97], [11.888, 3.882, 0.556], [11.156, 5.746, 9.227]], "Se": [[4.675, 12.781, 6.138], [6.42, 13.247, 9.783], [3.114, 8.774, 0.008], [11.711, 0.067, 10.564], [5.788, 9.027, 6.957], [2.527, 4.369, 12.261], [9.886, 9.717, 3.033], [4.52, 3.362, 12.982], [5.95, 7.285, 10.244], [6.39, 9.327, 9.269], [13.72, 9.745, 0.169], [2.467, 12.16, 13.579], [14.547, 10.312, 5.862], [12.402, 4.465, 11.175], [11.641, 8.667, 0.35], [8.661, 5.928, 1.663], [11.19, 14.615, 6.967], [3.578, 7.576, 10.634], [9.568, 13.245, 4.209], [8.707, 12.931, 9.377], [3.035, 3.22, 2.034], [9.421, 9.343, 8.004], [6.379, 6.059, 1.426], [11.858, 12.38, 6.651], [5.578, 1.032, 4.637], [3.003, 5.346, 10.195], [4.679, 4.691, 4.74], [5.574, 12.889, 2.303], [8.205, 14.393, 13.207], [5.716, 11.839, 11.542], [10.661, 3.285, 12.202], [10.041, 4.972, 5.982], [8.602, 11.53, 7.476], [0.59, 6.854, 2.044], [12.086, 8.294, 11.344], [14.495, 6.362, 14.608], [6.937, 7.073, 6.444], [14.118, 13.559, 3.662], [9.979, 1.672, 10.626], [7.082, 2.569, 0.764], [2.303, 11.159, 9.087], [0.342, 0.034, 0.554], [6.729, 1.621, 8.028], [0.601, 7.872, 10.815], [0.393, 1.244, 13.238], [11.957, 5.112, 2.885], [13.796, 4.171, 7.387], [13.373, 11.243, 9.523], [3.599, 14.146, 7.732], [6.67, 3.041, 9.89], [1.351, 4.269, 6.886], [8.888, 0.063, 2.55], [5.859, 6.468, 13.842], [1.147, 5.322, 4.805], [14.546, 7.499, 8.619], [2.548, 13.864, 0.563], [3.307, 8.044, 4.087], [2.49, 13.496, 11.632], [8.96, 3.478, 1.806], [6.447, 11.697, 0.463], [13.287, 2.536, 5.743], [8.927, 6.302, 10.39], [1.554, 1.339, 4.842], [6.338, 3.191, 4.043], [12.32, 1.485, 1.579], [0.261, 14.284, 11.609], [8.603, 9.453, 12.703], [11.675, 11.969, 12.927], [14.163, 10.028, 2.467], [12.71, 0.708, 8.546], [12.697, 11.803, 3.005], [5.06, 9.546, 3.64], [14.426, 4.017, 14.583], [2.959, 1.915, 9.619], [1.768, 7.487, 7.338], [10.522, 0.143, 0.85], [11.241, 9.038, 6.526], [5.403, 8.743, 14.032], [8.319, 11.279, 3.851], [10.116, 8.07, 4.71], [7.691, 1.974, 13.265], [2.796, 12.745, 4.654], [10.084, 3.68, 7.989], [5.39, 5.355, 6.893]]}}, "notes_on_the_results": {"why_null": "Values of youngs_modulus_gpa, bulk_modulus_gpa and shear_modulus_gpa that aren't known to be sound are left out."}, "run_times": ["melt and quench on a learned NEP in LAMMPS, and an anneal on PET-MAD-S 1.6, of which only 4 hot melts are used here, 6 runs (100 atoms): 1,020 to 1,076 s each on 4 vCPUs (AMD EPYC).", "r²SCAN+rVV10 dynamics in the DFT code, for one of a quench's four stages, 16 runs (100 atoms): 153 to 229 s each on one H200.", "r²SCAN+rVV10 relaxation, 4 runs (100 atoms): 90 to 277 s each on 8 vCPUs (AMD EPYC).", "r²SCAN optical spectrum and HSE06 levels in the DFT code, 4 runs (100 atoms): 179 to 197 s each on 16 vCPUs (AMD EPYC).", "r²SCAN+rVV10 elastic constants in the DFT code, with the ions' moves proposed by the learned potential PET-MAD-S 1.6, 4 runs (100 atoms): 217 to 508 s each on 16 vCPUs (AMD EPYC, Intel Xeon).", "r²SCAN response to a field in the DFT code, 4 runs (100 atoms): 394 to 885 s each on 16 vCPUs (AMD EPYC, Intel Xeon).", "r²SCAN+rVV10 force constants in the DFT code, along moves proposed by the learned potential PET-MAD-S 1.6, 4 runs (100 atoms): 143 to 340 s each on 16 vCPUs (AMD EPYC, Intel Xeon)."]}